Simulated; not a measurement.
{"formula": "Mg3AsN", "space_group": "R-3c", "property": "band gap under pressure", "method": {"name": "r²SCAN, from cells of slightly less and more volume with the shape and atoms relaxed, at 0 K", "program": "dft", "known_error": "In our tests of r²SCAN on nine mostly stiff crystals without moments, the gap's dE/d ln V was on average 1.0 eV from the measured one and its dE/dP 7 meV per GPa, though a soft crystal's error per GPa can be many times that."}, "notes": ["The remaining notes are on the crystal's structure and ground state.", "The gap in r²SCAN is typically 20 to 30% too narrow, by our tests."], "caution": "Some of these results are doubtful; see the notes after them.", "values": {"gap_slope_with_pressure_meV_per_GPa": null, "gap_slope_with_log_volume_eV": null, "least_direct_gap_slope_with_log_volume_eV": 0.08, "hydrostatic_bulk_modulus_GPa": 93.4}, "structure": {"cell": {"a": 5.955, "c": 14.539}, "sites": [["Mg", "18e", 0.4728, 0, 0.25], ["As", "6a", 0, 0, 0.25], ["N", "6b", 0, 0, 0]], "relaxed_in": "r²SCAN", "starting_structure": "a calculated one from the Alexandria database"}, "ground_state": {"method": "r²SCAN", "program": "dft", "energy_above_hull_meV_per_atom": 0, "band_gap_eV": 2.05, "magnetic_order": "none"}, "notes_on_the_results": {"notes": ["With 2% less and more volume (steps of 0.02 in ln V), and the shape and atoms relaxed, the pressure changes by +1.94 and −1.79 GPa, which is a bulk modulus of 93.4 GPa. Each 1% of volume changes a by 0.34% and c by 0.32%.", "The r²SCAN gap changes by −3 meV when squeezed and by −16 meV when stretched. Those make no single slope, as the bottom of the conduction bands moves to another k-point when stretched. The squeezed side alone gives a dE/d ln V of 0.13 eV and the stretched side −0.81, and neither counts as a result.", "The least direct gap changes by −3 meV when squeezed and by +1 meV when stretched, so its dE/d ln V is 0.08 eV and its dE/dP is −0.9 meV per GPa. The two sides differ, so that slope is rough.", "Its elastic constants didn't settle whether the structure is mechanically stable, and these results are for it with its symmetry kept.", "A slope of under 1 eV in the volume is within the method's error, so even its sign is unsure."]}, "run_times": {"this_property": ["r²SCAN relaxation in a fixed cell, 5 runs (10 atoms, 7×7×7 k-mesh): from 3 s (1 step) to 11 s (3 steps) on 16 vCPUs, summing to 30 s.", "r²SCAN single point with band energies, 3 runs (10 atoms, 4×4×4 k-mesh, bands at 35 k-points): 13 to 15 s each on 4 vCPUs (Intel Xeon), summing to 43 s.", "Together these used 11 vCPU-minutes."]}}